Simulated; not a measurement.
{"formula": "RbNpVBr6", "space_group": "P-31c", "property": "relaxed structure and formation energy", "method": {"name": "r²SCAN+U (U = 1 eV on Np and 1 eV on V)", "program": "dft", "known_error": "On 18 oxides and halides of Np and Pu in our tests, each left out of the fit of its elements' energies, it missed measured formation enthalpies by 0.04 eV per atom on average, but, partly against estimated enthalpies, it put some halides 0.05 to 0.27 too low."}, "notes": ["A learned potential took the relaxation's first steps, and DFT finished it. No distortion of lower symmetry was looked for, except any that an order of spins or orbitals brings, so the crystal may be unstable against one.", "The values with spin–orbit coupling rest on a further run, with no atom moved and the spins started along c. All the others leave it out.", "The hull is built from a list of measured and predicted phases of these elements, in the same method. Most of those were relaxed by a learned potential and then loosely by DFT, which in a few left the potential's cell as it was.", "The energies of the metals with a U, and of O₂, F₂ and Cl₂, each have a shift that is fitted to measured formation enthalpies.", "In our tests on halides, partly against estimated enthalpies, the method favoured trivalent Np too much, by up to 0.25 eV per atom, which bears on the energy above the hull.", "The formation energy is relative to bcc Rb, Np's fitted energy, V's fitted energy and solid Br₂.", "Our list of phases has no other structure of this formula, so none was compared.", "The moments on neptunium are the spins alone, without the orbital moment, which opposes the spin and is usually as large or larger. The real moments on neptunium, and their order, may be quite different, or they may vanish.", "Neptunium has no stable isotope, so this crystal is radioactive.", "The formation energy isn't corrected for spin–orbit coupling.", "In our tests on five chlorides and bromides, the gap in r²SCAN with a U was up to 1.5 eV too narrow.", "r²SCAN+U can choose the wrong magnetic order, or give one to a crystal that really has none."], "caution": "Some of these results are doubtful; see the notes after them.", "values": {"formation_energy_eV_per_atom": -1.707, "energy_above_hull_meV_per_atom": 42, "band_gap_eV": 2.69, "gap_is_direct": false, "least_direct_gap_eV": 2.71, "density_g_per_cm3": 4.14, "volume_Å3_per_atom": 38.04, "magnetic_order": "ferromagnetic", "kind_of_order_is_decided_in_this_method": false, "net_moment_μB_per_formula_unit": 7.0, "band_gap_with_spin_orbit_eV": 2.74, "dimensions_of_bonding": 3, "is_polar": false, "nearest_neighbours_Å": {"V–Br": 2.68, "Np–Br": 2.91, "Rb–Br": 3.44}, "neighbours": {"Rb": "6 Br at 3.44 Å [RbBr₆ octahedron, angles 82 to 98°]", "Np": "6 Br at 2.91 Å [NpBr₆ octahedron, angles 80 to 96°]", "V": "6 Br at 2.68 Å [VBr₆ octahedron, angles 88 to 96°]", "Br": "1 V at 2.68 Å, 1 Np at 2.91 Å and 1 Rb at 3.44 Å"}, "lowest_mixture_of_other_formulas": [{"formula": "Rb2NpBr5", "space_group": "Pnma", "share_of_atoms": 0.444, "formation_energy_eV_per_atom": -2.038, "structure_is_by_analogy": true}, {"formula": "VBr2", "space_group": "P-3m1", "share_of_atoms": 0.333, "formation_energy_eV_per_atom": -1.213, "structure_is_from": "the Materials Project"}, {"formula": "NpBr3", "space_group": "P6_3/m", "share_of_atoms": 0.222, "formation_energy_eV_per_atom": -1.975, "structure_is_from": "the Materials Project"}], "energy_above_that_mixture_meV_per_atom": 42}, "structure": {"cell": {"a": 7.161, "c": 15.419}, "sites": [["Rb", "2b", 0, 0, 0], ["Np", "2c", "1/3", "2/3", 0.25], ["V", "2d", "2/3", "1/3", 0.25], ["Br", "12i", 0.0246, 0.3761, 0.6458]], "relaxed_in": "r²SCAN+U (U = 1 eV on Np and 1 eV on V)", "before_relaxation": {"source": "a calculated one from the Alexandria database", "space_group": "P-31c", "cell": {"a": 7.082, "c": 15.843}, "sites": [["Rb", "2b", 0, 0, 0], ["Np", "2c", "1/3", "2/3", 0.25], ["V", "2d", "2/3", "1/3", 0.25], ["Br", "12i", 0.0267, 0.3755, 0.6488]]}}, "notes_on_the_results": {"notes": ["Through its 6 Br, Np shares edges with 3 V. Through its 6 Br, V shares edges with 3 Np. That count leaves out Rb.", "The magnetic order is undecided, since the lowest states are too close to rank with confidence.", "Occupations of the f and d shells' natural orbitals, out of 1 for each spin, with U = 1 eV on Np and 1 eV on V: Np, majority 1.00 × 4, 0.04 × 2, 0.01 and minority 0.03 × 3, 0.01 × 3, 0.00; V, majority 0.99 × 3, 0.16 × 2 and minority 0.12 × 2, 0.03 × 3. These 5f orbitals are found without spin–orbit coupling, which would mix them, so the real states are combinations of them.", "The electrons with a U may settle in several states, and this is the lowest that a search found in this cell.", "The band gap is indirect, from a point near k = (0.5, −0.22, 0.44) to Γ. Both edges of the gap belong to the majority spin. The least direct gap within one spin lies at a point near k = (0.44, −0.17, 0.44). Here k is in the reciprocal axes of the conventional cell."]}, "run_times": {"relaxation_and_ground_state": ["The learned potential PET-OMat, first guess at the structure, which DFT may not use (18 atoms): 11 s on 4 vCPUs (AMD EPYC).", "r²SCAN+U single point, 9 runs (18 atoms, spin-polarised): from 48 s (12 k-points, light settings) to 1.7 min (32 k-points) on 4 vCPUs (Intel Xeon), summing to 11 min.", "r²SCAN+U single point, 8 runs (36 atoms, 16 k-points, spin-polarised, light settings): 33 to 74 s each on 16 vCPUs (Intel Xeon), summing to 7.0 min.", "r²SCAN+U search for the lowest filling of the orbitals, 2 runs (18 atoms, 4 k-points, spin-polarised, light settings): 24 to 69 s each on 4 vCPUs (Intel Xeon).", "r²SCAN+U relaxation, 4 runs (18 atoms, spin-polarised): from 63 s (75 k-points, 2 steps) to 2.1 min (32 k-points, 9 steps) on 16 vCPUs (Intel Xeon), summing to 6.4 min.", "r²SCAN+U single point with band energies, 3 runs (18 atoms, spin-polarised): from 30 s (12 k-points, bands at 10 k-points) to 88 s (75 k-points, bands at 25 k-points) on 16 vCPUs (Intel Xeon), summing to 3.0 min.", "r²SCAN+U+SOC single point with band energies (18 atoms, 12 k-points, bands at 10 k-points): 2.5 min on 16 vCPUs (Intel Xeon).", "Together these used 5.9 vCPU-hours."]}}